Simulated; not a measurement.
{"formula": "Ca3Al2Si3O12", "space_group": "Ia-3d", "property": "the elastic constants, and the bulk, shear and Young's moduli", "method": {"name": "small strains, starting from the crystal as relaxed in PBE", "program": "our DFT code", "run_in": "PBE", "as_run": ["Our DFT code strained the relaxed crystal, in PBE."], "in_general": "The cell is strained slightly along each independent direction, its atoms are relaxed, and the elastic constants are read from the stresses, in the ground state's own method and magnetic order. The moduli are Hill's means for a dense polycrystal at 0 K. They say how a perfect crystal gives at first, and nothing of when it yields or breaks. Our DFT code, VASP or ABINIT gives the forces and stresses, and our own scripts fit the constants to them. Outside our DFT code they also relax the atoms, and they correct VASP's stress for its cutoff."}, "notes": ["Our DFT code strained the relaxed crystal, in PBE."], "values": {"bulk_modulus_in_GPa": 152, "shear_modulus_in_GPa": 97, "Young's_modulus_in_GPa": 239}, "structure": {"cell": {"a": 11.962}, "sites": [["Ca", "24c", 0.125, 0, 0.25], ["Al", "16a", 0, 0, 0], ["Si", "24d", 0.375, 0, 0.25], ["O", "96h", 0.0379, 0.0448, 0.6514]], "relaxed_in": "PBE", "starting_structure": "a measured one from the Crystallography Open Database"}, "notes_on_the_results": {"notes": ["Elastic constants in GPa (atoms relaxed under strains of about 1%): C₁₁ = 287, C₁₂ = 84.6, C₄₄ = 93.6.", "A polycrystal, by Hill's mean: bulk modulus 152 GPa, shear modulus 96.6 GPa, Young's modulus 239 GPa, Poisson's ratio 0.24."]}, "run_times": {"this_calculation": ["Our DFT code, PBE relaxation in a fixed cell for the elastic constants, 3 runs (80 atoms, 3×3×3 k-mesh): from 12 s (2 steps) to 30 s (5 steps) on 16 vCPUs (AMD EPYC), summing to 71 s."]}}